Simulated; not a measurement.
{"formula": "SrGa2S4", "space_group": "Cccm", "property": "orbital make-up of the electronic states", "method": {"name": "r²SCAN, with Löwdin's projections of the states", "program": "our DFT code", "known_error": "In our tests on 61 crystals, our DFT code and VASP agreed within 0.05 eV on a centre and 1 point on a share nine times in ten, but another choice of orbitals often changes a share by 10 to 60% of itself, and typically moves a centre by 0.1 eV, or by 0.3 for an early metal's d and 0.7 for a metal's p."}, "notes": ["Our DFT code projects the states on free atoms' orbitals, made orthogonal by Löwdin's method, and our own script averages over energy, so counts and shares are approximate.", "A shell's centre is the mean energy of the middle 80% of its filled states, over all its element's atoms, and its marks are the means around their 10% and 90% points. Its count includes its share of the bonds, so a formally empty shell has one too.", "Energies are from the valence-band top, and states are counted down to −17 eV. A shell may have gaps between its marks, so its centre is a mean and needn't be a level. Weight in a distant band can pull a mark far out, and the centre too.", "The shares of the highest filled and the lowest empty state are means over any states that are degenerate with them. Those within 0.3 eV can differ, since a flatter band nearby can outweigh that state.", "The rest of the states lies in shells that aren't named, such as most elements' outer s, or in no orbital, as between the atoms. Most metals' empty p shells aren't projected on, so their neighbours' counts and shares take in part of that weight.", "The empty d shell of Sr is projected on for the shares, and not for the counts.", "The d shell of Sr is wide enough to take in part of the neighbours' states, so its weight in the filled states can be too high.", "The remaining notes are on the crystal's structure and ground state.", "A real form can lie above another if it is made at high pressure or temperature. DFT can also misrank two forms, as r²SCAN puts rutile above anatase, and hcp Co above bcc.", "The gap in r²SCAN is typically 20 to 30% too narrow, by our tests."], "caution": "The crystal's structure or ground state is in some doubt; see the notes after the results.", "structure": {"cell": {"a": 6.023, "b": 10.508, "c": 10.562}, "sites": [["Sr", "4a", 0, 0, 0.25], ["Ga", "8l", 0.0012, 0.2629, 0], ["S", "8k", 0.25, 0.25, 0.1636], ["S", "8l", 0.2318, 0.9133, 0]], "relaxed_in": "r²SCAN", "starting_structure": "a calculated one from the Materials Project"}, "values": {"filled_shells": {"Ga 4s": {"electrons_per_atom": 0.9, "centre_eV": -6.89, "lower_mark_eV": -13.0, "upper_mark_eV": -3.9}, "Ga 4p": {"electrons_per_atom": 1.7, "centre_eV": null, "lower_mark_eV": null, "upper_mark_eV": -1.5}, "S 3p": {"electrons_per_atom": 4.8, "centre_eV": -1.81, "lower_mark_eV": -4.6, "upper_mark_eV": -0.5}}, "shares_within_0.3_eV_of_the_valence_band_top_percent": {"S 3p": 95, "Sr 4d": 2, "Ga 4p": 1, "the rest": 2}, "shares_within_0.3_eV_of_the_conduction_band_bottom_percent": {"Ga 4s": 46, "S 3p": 25, "Sr 4d": 20, "Ga 4p": 2, "the rest": 7}, "shares_of_the_highest_filled_state_percent": {"S 3p": 96, "Sr 4d": 1, "Ga 4p": 1, "the rest": 2}, "shares_of_the_lowest_empty_state_percent": {"Ga 4s": 48, "S 3p": 24, "Sr 4d": 23, "the rest": 6}}, "ground_state": {"method": "r²SCAN", "program": "our DFT code", "energy_above_hull_meV_per_atom": 14, "magnetic_order": "none"}, "notes_on_the_results": {"notes": ["Part of Ga 4p lies far down, among the s bands, which pull its lower mark down to −12.5 eV, and can pull its centre too, which comes out at −5.91 eV, so neither is given as a value.", "The remaining notes are on the crystal's structure and ground state.", "The crystal lies 14 meV per atom above another structure of this formula, one from the Materials Project in space group Fddd."]}, "run_times": {"this_property": ["Our DFT code, r²SCAN single point with density of states, 2 runs (14 atoms, 75 k-points, 726-point k-mesh for the density of states): 22 to 23 s each on 16 vCPUs (AMD EPYC).", "Of these, the runs added for the analysis of the shells (methods run: r²SCAN) used 6.1 vCPU-minutes.", "Of these, the runs added for the analysis of the band edges (methods run: r²SCAN) used 5.9 vCPU-minutes.", "A calculation may also rest on runs that weren't added for it."]}}